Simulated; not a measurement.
{"formula": "ScHf3Zn8", "space_group": "P3m1", "property": "electric field gradients and quadrupole couplings", "method": {"name": "r²SCAN", "program": "dft", "known_error": "In our tests on 74 crystals, none a known magnet or with a U, 83 quadrupole couplings lay typically 10% from the measured ones, but small ones can be far off, and in four salts with nearly degenerate d orbitals Fe's Mössbauer splittings were mostly 1.6 to 3 times too large."}, "notes": ["The gradients are for atoms at rest. Vzz is the tensor's principal value of largest size. A coupling is the size of eQVzz/h, for the isotope's tabulated quadrupole moment Q (Stone, IAEA, INDC(NDS)-0833, 2021). A site's number counts its element's sites in the structure's order.", "Spin–orbit coupling is left out, which can move the gradients at and beside Hf. In our tests it moved some heavy elements' by next to nothing, and Bi's in Bi₂Se₃ by over half.", "The gradients are those of the magnetic state, whose order, uneven filling of the orbitals or slight distortion can give a site a gradient or an asymmetry that the structure's symmetry forbids. Where it makes a site's atoms differ, the largest is given. An NQR line leaves out the hyperfine field of that order, which would split it.", "The remaining notes are on the crystal's structure and ground state.", "r²SCAN can give a metal moments that are too large, or that the real one lacks, and can choose the wrong order."], "caution": "Some of these results are doubtful; see the notes after them.", "values": {"sites": {"Sc": {"Vzz_1e21_V_per_m2": -0.15, "asymmetry": 0.0, "Vzz_axis": "along c (towards a neighbouring Hf)", "isotope": "45Sc", "quadrupole_coupling_size_MHz": 0.821, "highest_NQR_line_MHz": 0.176}, "Hf1": {"Vzz_1e21_V_per_m2": 3.73, "asymmetry": 0.0, "isotope": "177Hf", "quadrupole_coupling_size_MHz": 304, "highest_NQR_line_MHz": 65.1}, "Hf2": {"Vzz_1e21_V_per_m2": 0.58, "asymmetry": 0.0, "isotope": "177Hf", "quadrupole_coupling_size_MHz": 47.3, "highest_NQR_line_MHz": 10.1}, "Hf3": {"Vzz_1e21_V_per_m2": -2.76, "asymmetry": 0.0, "isotope": "177Hf", "quadrupole_coupling_size_MHz": 225, "highest_NQR_line_MHz": 48.2}, "Zn1": {"Vzz_1e21_V_per_m2": 3.11, "asymmetry": 0.0, "isotope": "67Zn", "quadrupole_coupling_size_MHz": 9.18, "highest_NQR_line_MHz": 2.75}, "Zn2": {"Vzz_1e21_V_per_m2": 2.23, "asymmetry": 0.0, "isotope": "67Zn", "quadrupole_coupling_size_MHz": 6.59, "highest_NQR_line_MHz": 1.98}, "Zn3": {"Vzz_1e21_V_per_m2": 3.27, "asymmetry": 0.05, "isotope": "67Zn", "quadrupole_coupling_size_MHz": 9.63, "highest_NQR_line_MHz": 2.89}, "Zn4": {"Vzz_1e21_V_per_m2": 3.75, "asymmetry": 0.45, "isotope": "67Zn", "quadrupole_coupling_size_MHz": 11.1, "highest_NQR_line_MHz": 3.2}}}, "structure": {"cell": {"a": 5.189, "c": 8.353}, "sites": [["Sc", "1a", 0, 0, 0], ["Hf", "1a", 0, 0, 0.3742], ["Hf", "1b", "1/3", "2/3", 0.5001], ["Hf", "1b", "1/3", "2/3", 0.8645], ["Zn", "1c", "2/3", "1/3", 0.4331], ["Zn", "1c", "2/3", "1/3", 0.9335], ["Zn", "3d", 0.495, 0.505, 0.1847], ["Zn", "3d", 0.8376, 0.1624, 0.684]], "relaxed_in": "r²SCAN", "starting_structure": "a calculated one from the Alexandria database"}, "ground_state": {"method": "r²SCAN", "program": "dft", "energy_above_hull_meV_per_atom": 26, "magnetic_order": "ferromagnetic", "kind_of_order_is_decided_in_this_method": false}, "notes_on_the_results": {"notes": ["At Sc, a coarser mesh of k-points changes the gradient by 9%.", "At Hf1, Hf2, Hf3, Zn1, Zn2, Zn3 and Zn4, a coarser mesh of k-points may change the gradient by up to a quarter, or by 0.04 × 10²¹ V/m² where it is small.", "The remaining notes are on the crystal's structure and ground state.", "The magnetic order is undecided, since the lowest states are too close to rank with confidence."]}, "run_times": {"this_property": ["r²SCAN single point with electric field gradients, 2 runs (12 atoms, spin-polarised): 88 s (576 k-points) and 2.4 min (1,176 k-points) on 16 vCPUs (AMD EPYC)."]}}